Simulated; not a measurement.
{"formula": "Li2AuVO2", "space_group": "P-3m1", "property": "band gap", "method": {"name": "HSE06, without phonons or spin–orbit coupling", "program": "dft", "known_error": "In our tests HSE06 left no gap in two magnets that are measured to have one of about 1 eV or more."}, "notes": ["The calculation keeps the crystal's symmetry, so it could miss a gap that needs orbitals or charges to order, or atoms to pair.", "The remaining notes are on the crystal's structure and ground state.", "Without a U, r²SCAN can turn an insulating oxide or halide with moments into a metal.", "r²SCAN can give a metal moments that are too large, or that the real one lacks, and can choose the wrong order."], "caution": "The crystal's structure or ground state is in some doubt; see the notes after the results.", "structure": {"cell": {"a": 2.881, "c": 18.426}, "sites": [["Li", "1a", 0, 0, 0], ["Li", "1b", 0, 0, 0.5], ["Li", "2d", "1/3", "2/3", 0.245], ["Au", "2d", "1/3", "2/3", 0.8844], ["V", "2d", "1/3", "2/3", 0.6318], ["O", "2c", 0, 0, 0.3026], ["O", "2d", "1/3", "2/3", 0.4297]], "relaxed_in": "r²SCAN", "starting_structure": "a calculated one, made by putting other elements into a structure from the Materials Project or the Crystallography Open Database and relaxing it with the learned potential PET-OMat"}, "values": {"band_gap_eV": 0.0}, "ground_state": {"method": "r²SCAN", "program": "dft", "energy_above_hull_meV_per_atom": 60, "band_gap_eV": 0.0, "band_gap_with_spin_orbit_eV": 0.0, "magnetic_order": "antiferromagnetic"}, "notes_on_the_results": {"notes": ["The remaining notes are on the crystal's structure and ground state.", "In its magnetic order, a distortion strains the crystal by up to 0.8% and shifts atoms by up to 0.06 Å, which is averaged out in the structure that is given."]}, "run_times": {"this_property": ["HSE06 single point with band energies (24 atoms, 100 k-points, bands at 9 k-points, spin-polarised): 7.7 min on 16 vCPUs (Intel Xeon).", "HSE06 single point with band energies (24 atoms, 100 k-points, bands at 9 k-points, spin-polarised): 5.2 min on 32 vCPUs (Intel Xeon).", "PBEsol+U single point (24 atoms, 15 k-points, spin-polarised): 28 s on 4 vCPUs (Intel Xeon).", "PBEsol+U search for the lowest filling of the orbitals (24 atoms, 15 k-points, spin-polarised, light settings): 6.2 min on 4 vCPUs (Intel Xeon).", "PBEsol+U single point (24 atoms, 15 k-points, spin-polarised): 65 s on 4 vCPUs (Intel Xeon).", "Together these used 5.3 vCPU-hours."]}}